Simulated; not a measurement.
{"formula": "Ca2SnO4", "space_group": "Imma", "property": "point defect", "of": {"defect": "Cr on Sn's site"}, "method": {"name": "r²SCAN supercell at one k-point, searched from several starting structures in PBEsol, corrected for its size, and set against HSE06's band edges", "program": "VASP 6.6.1, with our DFT code for the band edges and the permittivity, and pydefect 0.10.1 for the correction", "known_error": "Twenty-nine levels of Ti to Cu, nearly all in tetrahedral semiconductors, were 0.2 eV from measured ones on average, but both in gaps of over 3.5 eV were 0.8 too high; formation energies were 0.5 eV off for Schottky and Frenkel pairs, nearly all in halides, and a like calculation of neutral oxygen vacancies was 0.8 eV off."}, "notes": ["Charges from +2 to −2 were calculated, in a supercell of 70 atoms whose images lie 9.5 Å apart. There, at one mean-value k-point, away from Γ, VASP relaxed 33 defect structures with PBEsol, and then, with r²SCAN, the best at each charge that the defect held. A relaxation stops, often at its first step in the second functional, once it is predicted to gain under 4 meV more in the first or 8 meV in the second, and that gain is counted. One that runs out of steps may have up to 50 meV left. The size correction (after Kumagai and Oba) uses a static permittivity of 8.2 to 10.6 by axis.", "Only the nearest neighbours are listed, so longer bonds may be left out.", "The remaining notes are on the crystal's structure and ground state.", "The gap in r²SCAN is typically 20 to 30% too narrow, by our tests."], "caution": "Some of these results are doubtful; see the notes after them.", "values": {"stable_charges": null, "transition_levels": null, "formation_energy_with_fermi_level_at_valence_band_top_eV": null, "formation_energy_with_fermi_level_in_mid_gap_eV": null}, "structure": {"cell": {"a": 6.474, "b": 6.645, "c": 9.523}, "sites": [["Ca", "4a", 0, 0, 0], ["Ca", "4e", 0, 0.25, 0.6114], ["Sn", "4c", 0.25, 0.25, 0.25], ["O", "8h", 0, 0.0373, 0.2486], ["O", "8i", 0.24, 0.25, 0.0364]], "relaxed_in": "r²SCAN", "starting_structure": "a guess, made by putting other elements into another crystal's structure, and relaxing or resizing it with learned potentials"}, "ground_state": {"method": "r²SCAN", "program": "our DFT code", "energy_above_hull_meV_per_atom": 77, "magnetic_order": "none"}, "notes_on_the_results": {"notes": ["The band edges are HSE06's, by our DFT code, 3.7 eV apart. Aligned by the mean electrostatic potential, HSE06's valence-band top lies 0.78 eV below r²SCAN's, and its conduction-band bottom 0.26 eV above r²SCAN's, whose gap is 2.69 eV with the supercell's settings. These values leave out spin–orbit coupling, which hardly changes the ground state's gap. Unless it is said below, a deep level stays put while those edges move, so its depth changes by that edge's shift.", "The defect's levels aren't settled, since at a charge of −2 a run didn't finish or didn't settle.", "The study goes on without counting those runs of the defect, so none of the numbers below is settled. That leaves no calculated state at a charge of −2, though one there may be stable. It may lie far lower, so any formation energy below may be far too high, and any charge beyond those that were calculated is a guess. As the Fermi level rises through the gap, the defect's charge goes from +2 to +1, then 0, then −1. (+2/+1) lies 0.29 eV above the valence-band top and 3.45 eV below the conduction-band bottom. (+1/0) lies 1.48 eV above the valence-band top and 2.25 eV below the conduction-band bottom. (0/−1) lies 2.53 eV above the valence-band top and 1.21 eV below the conduction-band bottom.", "At a charge of +2, it has 6 O at 1.72 to 2.31 Å, where Sn had 6 O at 2.04 to 2.15 Å, and lies 0.3 Å off the site. At a charge of +1, with one unpaired electron and 81% of the atoms' spin on one Cr, it has 6 O at 1.77 to 2.04 Å, where Sn had 6 O at 2.04 to 2.15 Å. At a charge of 0, with two unpaired electrons and 93% of the atoms' spin on one Cr, it has 6 O at 1.87 to 2.07 Å, where Sn had 6 O at 2.04 to 2.15 Å. At a charge of −1, with three unpaired electrons and 96% of the atoms' spin on one Cr, it has 6 O at 2.00 to 2.11 Å, where Sn had 6 O at 2.04 to 2.15 Å.", "Formation energy, not settled: 0.75 eV with the Fermi level in mid-gap (−1.02 eV at the valence-band top and −0.46 eV at the conduction-band bottom), under the conditions of growth that favour the defect most, with chemical potentials, counted from the elements at 0 K, of −3.90 eV for Cr and −2.83 eV for Sn, in equilibrium with solid CaO from the Materials Project, solid CaSnO₃ from the Materials Project, solid Ca₅Cr₃O₁₂ from the Materials Project and solid CaCr₂O₄ from the Materials Project. Where the energy is below zero, the defect would form until it had moved the Fermi level. These energies put the crystal 51 meV per atom above its competing phases of other formulas, so it is taken as level with them, which narrows the chemical potentials' range or fixes them.", "At a charge of +1 the defect can capture an electron from the conduction-band bottom, which frees 2.25 eV. Its luminescence isn't settled, since its levels aren't, so these numbers are only for information. The atoms then move, by 1.2 amu^½ Å in mass-weighted distance, and give 0.89 eV to phonons, so the emission peaks at 1.36 eV. Of that relaxation, 0.36 eV is the correction for the cell's size, mostly for the ions' polarisation beyond it. The motion and its forces are only those within the cell. By the forces that set off that motion, the phonons' mean energy is 78 meV, and so the Huang–Rhys factor is 11. That makes the band 0.62 eV wide at half its height in the cold, and 0.65 eV at 300 K. The two states' parabolas cross 0.52 eV up, which is the classical barrier to capture without light. Any error in HSE06's gap passes into these energies.", "At a charge of 0 and −2 at least one starting structure didn't settle, or rearranged the whole cell, and is left out. Where Cr has a partly filled d or f shell, its levels are less sure, since r²SCAN misplaces such a shell. That near the valence-band top, and at so high a charge, (+2/+1) may not lie in the gap at all, given the error of the correction for the cell's size.", "The remaining notes are on the crystal's structure and ground state.", "The crystal lies 77 meV per atom above another structure of this formula, a measured one (COD 1529022) in space group Pbam."]}, "run_times": {"this_property": ["Our DFT code, r²SCAN single point (14 atoms, 48 k-points): 10 s on 4 vCPUs (AMD EPYC).", "Our DFT code, HSE06 single point with band energies (14 atoms, 48 k-points, bands at 2 k-points): 51 s on 16 vCPUs (AMD EPYC).", "Our DFT code, r²SCAN single point with band energies (14 atoms, 5×5×5 k-mesh, bands at 4 k-points): 15 s on 4 vCPUs (AMD EPYC).", "Our DFT code, r²SCAN DFPT Γ-point phonons, permittivity and Born charges with their ground state (14 atoms, 48 k-points, further k-points of its own for the field's response): 21 s on 16 vCPUs (AMD EPYC).", "pydefect, finite-size charge corrections, 25 runs: 2 to 4 s each on 4 vCPUs (AMD EPYC), summing to 62 s.", "Its runs, timed or not, include those on the perfect crystal, and any on an element, but not those behind its hull of competing phases."]}}